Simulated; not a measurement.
{"material": "amorphous SiO₂/largely crystalline HfO₂ with an oxide layer of 75% Sc and 25% P", "family": "dipole layers between amorphous silica and largely crystalline hafnia", "design": {"dopant": "P", "codopant": "Sc", "share": 75}, "added_cations_1e14_per_cm2": {"P": 1.81, "Sc": 5.44}, "method": "Learned potentials made this structure. NEP89 quenched the two films, and PET-MAD relaxed them, and then, with every mass set to 25 u, melted the middle of the stack at 5000 K, held it at 3200 K for 4.5 ps, cooled it to 1400 K in 9 ps and then to 100 K, and relaxed it. r²SCAN at 500 eV (PAW, Γ point, dipole correction) then relaxed it for up to 12 steps, towards 0.12 eV/Å. Atoms tagged 0 stayed where the potentials put them, and those tagged 2 moved as one body. The undoped stacks' and crystalline oxides' values were calculated beforehand in the DFT code, with the same PAW files. A threshold shift is the vacuum step of a blank, which is the same stack with a layer of HfO₂, less this stack's. In trials with P alone, no chain of bonds joined the silica to the hafnia in 3 of 16 cells. The shift of such a cell is that of two separate faces with the oxide between them, and not of a bonded gate stack.", "check_against_measurements": "This method missed its check: for six elements, differences between mean shifts were 0.32 V off, where 0.25 was allowed and predicting no change gives 0.44. That supports a large change's direction, and not its size. The other quantities are unchecked. No measured shift was compared for P. Measured with Sc alone, in other stacks: −0.05 V for a whole film of its oxide, with fixed charge taken out (Adachi et al., ECS Transactions 11(4), 157, 2007).", "limits": "There is no silicon channel, gate metal or fixed charge, and the layer was put at the interface by hand. The potentials have no explicit long-range electrostatics. PET-MAD's energies favour large dipoles more than r²SCAN's do, so it probably exaggerates differences between layers. The slab's free faces can set its gap. The melt's height is fixed by an assumed volume for each oxide, which the added thickness mostly repeats.", "note": "This is one small glass. Its step scatters from glass to glass by 0.6 to 1.2 V, depending on the layer, so only the mean of many is a prediction. A state's shares are as the DFT code divides it among the atoms, and another division would give other shares.", "zero_of_the_shifts": "The blank only adds HfO₂ to HfO₂, which should shift nothing, yet its vacuum step lies 0.26 ± 0.05 V from that of the stack with no layer, for an unknown cause. So the zero of these shifts is unsure by about that much, and those from the blank were mostly more negative than the measured ones. This layer's mean shift is negative from the blank and positive from the stack with no layer, so the calculation doesn't show which way it moves a threshold.", "threshold_shift_of_all_cells_V": {"mean": -0.219, "standard_error": 0.077, "cells": 128, "mean_from_the_stack_with_no_layer": 0.046}, "r2SCAN": {"vacuum_step_hafnia_less_silica_eV": -1.844, "slab_gap_eV": 3.968, "highest_filled_state_shares": {"Si": 0.03, "O": 0.95, "Hf": 0.01, "Sc": 0.01, "P": 0.0}, "lowest_empty_state_shares": {"Si": 0.0, "O": 0.41, "Hf": 0.59, "Sc": 0.0, "P": 0.0}, "threshold_shift_V": 0.304, "largest_force_left_eV_per_angstrom": 0.223, "dopants": {"P": {"effective_coordination_number": 3.98, "oxygen_bond_angstrom": 1.535, "share_of_its_oxygens_on_Si": 0.0, "share_of_its_oxygens_on_Hf": 0.75}, "Sc": {"effective_coordination_number": 4.3, "oxygen_bond_angstrom": 2.036, "share_of_its_oxygens_on_Si": 0.46, "share_of_its_oxygens_on_Hf": 0.58}}, "Si_O_Si_bridges": 41, "oxygens_on_one_Si": 14, "O_O_bonds": 0}, "structure_from_the_learned_potentials": {"cell_angstrom": [10.5, 10.5, 30.0], "elements": "Si O Si O O O O Si Si Si O Si Si O O O O O Si O O O Si Si O O Si O O Si Si O Si O O O O O Si O O Si O O O O O Si Si O O O O Si Si O O O O O O Si Si O O O O Si O Si O O O Hf Hf O Hf Hf O Hf Hf O O O O O O O O O Hf Hf Hf O O O O O O O Hf Hf Hf Hf O O O O Hf O O O Hf O O Hf O O O O O Hf O O O O O Hf O O O O Hf O Hf Hf Hf Hf O O O O O Hf O Sc Sc P O O Sc O O Sc O Sc P O O O Sc O O O O O", "tags": "1111100100001101100111010101011000010011100001010010110000011100101110112221112112112111112221111212111212121111121222121121221211121111121112211111111111111111111111", "positions_angstrom": [[6.31, 6.947, 9.842], [0.212, 6.714, 16.514], [1.003, 3.552, 10.845], [7.354, 1.9, 12.314], [7.314, 0.44, 10.092], [4.228, 0.771, 6.293], [3.615, 0.023, 8.648], [10.223, 6.276, 10.421], [8.544, 1.323, 6.409], [1.654, 8.799, 6.914], [7.317, 7.693, 6.391], [6.32, 3.353, 6.446], [7.585, 0.426, 16.099], [7.317, 3.692, 10.229], [10.498, 6.438, 8.835], [4.93, 6.993, 15.381], [8.727, 5.86, 10.822], [3.289, 8.769, 6.744], [4.272, 9.977, 7.263], [6.853, 8.293, 10.51], [3.894, 5.187, 16.833], [8.959, 9.9, 15.796], [1.027, 1.058, 6.125], [5.951, 3.102, 9.497], [3.034, 5.487, 8.31], [5.39, 1.911, 10.458], [7.544, 6.204, 7.033], [0.06, 7.703, 11.144], [8.376, 9.32, 8.274], [6.471, 1.033, 11.327], [7.506, 4.907, 11.311], [3.107, 3.1, 7.42], [0.102, 6.146, 7.255], [7.594, 2.522, 5.861], [7.888, 10.376, 5.994], [10.38, 2.377, 11.114], [9.104, 5.886, 6.726], [1.35, 9.315, 8.455], [0.403, 3.15, 14.93], [9.854, 10.498, 10.06], [0.562, 5.09, 11.144], [2.081, 4.222, 7.955], [1.308, 1.248, 7.73], [0.946, 4.78, 6.947], [2.177, 1.953, 5.346], [2.161, 3.119, 11.864], [8.712, 1.345, 8.054], [6.936, 8.813, 12.06], [7.343, 9.203, 6.994], [6.665, 4.953, 6.453], [6.23, 5.876, 11.068], [1.139, 9.95, 5.866], [6.026, 10.166, 12.124], [3.994, 5.616, 9.599], [8.544, 0.18, 9.178], [5.803, 9.532, 7.385], [6.145, 2.661, 7.924], [0.892, 7.412, 6.605], [7.179, 6.339, 8.612], [7.566, 4.713, 12.935], [1.402, 3.587, 9.284], [0.315, 0.823, 11.035], [2.012, 0.276, 8.842], [4.918, 3.121, 5.608], [3.38, 5.598, 11.089], [10.025, 1.533, 5.765], [1.784, 0.731, 10.361], [10.12, 8.743, 12.289], [4.87, 4.271, 9.471], [3.613, 2.255, 6.119], [4.779, 7.018, 9.333], [8.546, 9.076, 12.329], [2.047, 9.657, 22.805], [9.053, 7.986, 23.935], [0.314, 5.549, 22.326], [2.113, 6.307, 18.664], [9.059, 2.647, 21.725], [7.32, 0.398, 19.529], [9.062, 4.559, 22.832], [3.92, 4.798, 18.875], [5.405, 8.086, 20.292], [7.304, 6.74, 24.063], [1.85, 2.875, 15.677], [7.328, 3.646, 21.308], [5.551, 1.593, 23.509], [2.01, 1.391, 19.787], [7.352, 1.104, 21.539], [3.4, 8.556, 16.882], [3.643, 2.825, 18.458], [6.438, 9.782, 16.129], [3.794, 0.258, 23.342], [7.295, 0.257, 23.353], [5.55, 7.994, 23.928], [0.377, 8.906, 20.558], [3.769, 3.711, 21.064], [0.159, 6.302, 20.336], [0.886, 3.819, 18.326], [3.805, 9.18, 24.645], [3.6, 9.087, 20.213], [9.054, 1.589, 23.525], [0.159, 5.653, 18.359], [3.46, 4.337, 12.606], [2.035, 7.712, 20.107], [3.814, 5.552, 22.325], [3.865, 6.336, 20.436], [2.052, 1.593, 23.507], [7.392, 6.422, 20.412], [2.042, 7.087, 22.128], [8.988, 7.877, 16.454], [3.861, 1.163, 21.512], [8.993, 9.746, 19.057], [5.547, 9.86, 18.754], [2.029, 2.59, 21.673], [5.564, 4.566, 22.822], [7.33, 1.57, 15.055], [0.292, 0.255, 23.352], [5.544, 7.086, 22.122], [3.803, 6.738, 24.066], [1.503, 9.822, 15.865], [0.299, 9.175, 24.653], [6.487, 7.754, 13.166], [5.428, 8.33, 16.919], [7.293, 9.178, 24.653], [5.517, 7.19, 18.542], [2.063, 4.563, 22.823], [0.304, 6.735, 24.072], [5.784, 4.538, 18.894], [7.318, 5.55, 22.325], [0.329, 3.623, 21.286], [4.957, 3.266, 12.931], [5.691, 1.738, 19.805], [5.552, 9.658, 22.793], [4.012, 0.733, 19.449], [7.184, 9.039, 20.583], [1.925, 2.34, 17.549], [8.992, 8.008, 20.275], [5.594, 2.669, 21.696], [2.049, 7.989, 23.933], [9.73, 3.412, 16.017], [8.841, 4.582, 18.396], [0.26, 1.096, 21.542], [9.056, 7.082, 22.127], [9.047, 9.653, 22.807], [0.182, 0.299, 19.588], [3.06, 0.424, 17.499], [0.101, 10.414, 14.57], [9.249, 2.704, 17.799], [2.321, 9.595, 17.12], [7.17, 7.096, 16.581], [0.311, 10.291, 12.334], [6.717, 2.965, 13.778], [0.071, 1.754, 14.172], [5.755, 4.734, 15.115], [7.226, 5.768, 18.531], [9.065, 1.78, 19.767], [0.296, 6.328, 14.542], [4.457, 5.513, 15.468], [7.745, 1.141, 17.571], [1.461, 9.202, 18.342], [9.064, 7.206, 18.4], [6.98, 6.334, 14.342], [0.583, 4.495, 14.023], [0.244, 8.298, 13.726], [3.361, 5.343, 14.395], [8.878, 6.786, 14.734], [0.249, 1.21, 17.747]]}, "structure_after_r2SCAN": {"cell_angstrom": [10.5, 10.5, 30.0], "elements": "Si O Si O O O O Si Si Si O Si Si O O O O O Si O O O Si Si O O Si O O Si Si O Si O O O O O Si O O Si O O O O O Si Si O O O O Si Si O O O O O O Si Si O O O O Si O Si O O O Hf Hf O Hf Hf O Hf Hf O O O O O O O O O Hf Hf Hf O O O O O O O Hf Hf Hf Hf O O O O Hf O O O Hf O O Hf O O O O O Hf O O O O O Hf O O O O Hf O Hf Hf Hf Hf O O O O O Hf O Sc Sc P O O Sc O O Sc O Sc P O O O Sc O O O O O", "tags": "1111100100001101100111010101011000010011100001010010110000011100101110112221112112112111112221111212111212121111121222121121221211121111121112211111111111111111111111", "positions_angstrom": [[6.306, 6.964, 9.825], [0.574, 7.148, 16.343], [1.012, 3.548, 10.793], [7.116, 1.91, 12.382], [7.358, 0.491, 10.142], [4.228, 0.771, 6.293], [3.615, 0.023, 8.648], [10.229, 6.298, 10.439], [8.544, 1.323, 6.409], [1.654, 8.799, 6.914], [7.317, 7.693, 6.391], [6.32, 3.353, 6.446], [7.979, 0.927, 16.083], [7.283, 3.687, 10.24], [10.498, 6.438, 8.835], [5.095, 7.346, 15.337], [8.725, 5.876, 10.796], [3.289, 8.769, 6.744], [4.272, 9.977, 7.263], [6.902, 8.299, 10.478], [3.909, 5.642, 16.772], [9.283, 10.331, 15.732], [1.027, 1.058, 6.125], [5.914, 3.117, 9.489], [3.034, 5.487, 8.31], [5.332, 1.898, 10.4], [7.544, 6.204, 7.033], [0.046, 7.67, 11.344], [8.376, 9.32, 8.274], [6.379, 1.028, 11.303], [7.498, 4.932, 11.277], [3.107, 3.1, 7.42], [0.102, 6.146, 7.255], [7.594, 2.522, 5.861], [7.888, 10.376, 5.994], [10.376, 2.386, 11.11], [9.104, 5.886, 6.726], [1.35, 9.315, 8.455], [0.911, 3.422, 14.788], [9.863, 10.486, 10.057], [0.562, 5.084, 11.105], [2.081, 4.222, 7.955], [1.308, 1.248, 7.73], [0.946, 4.78, 6.947], [2.177, 1.953, 5.346], [2.242, 3.122, 11.705], [8.712, 1.345, 8.054], [6.955, 8.843, 12.012], [7.343, 9.203, 6.994], [6.665, 4.953, 6.453], [6.231, 5.907, 11.057], [1.139, 9.95, 5.866], [5.956, 10.129, 12.054], [3.974, 5.649, 9.613], [8.544, 0.18, 9.178], [5.803, 9.532, 7.385], [6.145, 2.661, 7.924], [0.892, 7.412, 6.605], [7.179, 6.339, 8.612], [7.569, 4.737, 12.9], [1.336, 3.566, 9.224], [0.318, 0.84, 11.008], [2.012, 0.276, 8.842], [4.918, 3.121, 5.608], [3.339, 5.676, 11.091], [10.025, 1.533, 5.765], [1.788, 0.729, 10.358], [10.095, 8.825, 12.402], [4.86, 4.306, 9.481], [3.613, 2.255, 6.119], [4.774, 7.047, 9.332], [8.54, 9.201, 12.323], [2.47, 10.494, 22.72], [9.476, 8.822, 23.851], [0.737, 6.386, 22.242], [2.512, 7.066, 18.616], [9.482, 3.484, 21.634], [7.728, 1.172, 19.519], [9.486, 5.396, 22.748], [4.161, 5.514, 18.854], [5.799, 8.96, 20.202], [7.727, 7.577, 23.978], [2.36, 3.167, 15.496], [7.754, 4.489, 21.232], [5.974, 2.43, 23.425], [2.405, 2.218, 19.715], [7.801, 1.947, 21.472], [3.853, 9.237, 16.934], [4.108, 3.479, 18.367], [6.782, 10.329, 16.166], [4.217, 1.094, 23.258], [7.718, 1.094, 23.269], [5.974, 8.83, 23.844], [0.797, 9.695, 20.523], [4.153, 4.559, 20.933], [0.514, 7.098, 20.222], [1.444, 4.602, 18.221], [4.229, 10.016, 24.561], [3.962, 9.872, 20.191], [9.477, 2.426, 23.441], [0.576, 6.364, 18.277], [3.232, 4.496, 12.685], [2.447, 8.534, 20.025], [4.237, 6.389, 22.241], [4.31, 7.159, 20.333], [2.476, 2.43, 23.423], [7.885, 7.149, 20.304], [2.465, 7.923, 22.044], [9.335, 8.218, 16.095], [4.285, 2.032, 21.443], [9.421, 10.556, 19.103], [5.948, 10.786, 18.965], [2.43, 3.41, 21.589], [5.987, 5.403, 22.738], [7.712, 2.08, 15.046], [0.716, 1.092, 23.268], [5.967, 7.922, 22.038], [4.226, 7.575, 23.981], [1.935, 10.374, 15.822], [0.722, 10.012, 24.569], [6.603, 7.787, 13.151], [5.791, 8.745, 16.627], [7.716, 10.015, 24.569], [6.126, 8.133, 18.428], [2.486, 5.4, 22.739], [0.727, 7.571, 23.988], [6.03, 5.463, 18.672], [7.742, 6.386, 22.24], [0.753, 4.467, 21.195], [4.761, 3.474, 13.084], [6.166, 2.678, 19.759], [5.976, 10.495, 22.709], [4.472, 1.656, 19.386], [7.629, 9.792, 20.563], [2.366, 3.037, 17.461], [9.411, 8.759, 20.133], [6.029, 3.513, 21.627], [2.473, 8.826, 23.849], [10.379, 4.1, 15.844], [9.266, 5.286, 18.186], [0.67, 1.939, 21.466], [9.479, 7.919, 22.043], [9.47, 10.49, 22.723], [0.609, 1.079, 19.545], [3.455, 1.116, 17.443], [0.466, 10.706, 14.53], [9.632, 3.364, 17.653], [2.753, 10.269, 17.097], [7.49, 7.503, 16.32], [0.34, 10.353, 12.35], [6.582, 3.124, 13.754], [0.381, 2.042, 14.157], [5.777, 5.034, 15.121], [7.636, 6.497, 18.434], [9.506, 2.634, 19.651], [0.52, 6.327, 14.527], [4.52, 5.905, 15.41], [8.193, 1.733, 17.504], [1.864, 9.919, 18.31], [9.43, 7.994, 18.146], [7.177, 6.383, 14.302], [1.214, 4.625, 13.704], [0.152, 8.518, 13.937], [3.441, 5.828, 14.332], [9.125, 6.668, 14.645], [0.665, 1.952, 17.671]]}, "run_times": ["melt and quench of 2 cells with the learned potential PET-MAD, 64 runs (166 atoms): 2,189 to 5,757 s each on 4 vCPUs (AMD EPYC, Intel Xeon).", "r²SCAN relaxation, 128 runs (166 atoms): 149 to 872 s each on 16 vCPUs (AMD EPYC, Intel Xeon).", "HSE06 single point, 4 runs (166 atoms): 520 to 951 s each on 16 vCPUs (AMD EPYC, Intel Xeon)."]}